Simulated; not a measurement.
{"formula": "YNi2Si", "space_group": "P6_3/mmc", "property": "relaxed structure and formation energy", "method": {"name": "r²SCAN", "program": "dft", "known_error": "On alloys and other crystals with few anions or none in our tests, it missed measured formation enthalpies by 0.05 eV per atom and volumes by 1.5% on average. Its competing phases and elements may have used any of our builds. Put on one zero, their energies agreed within 0.13 meV per atom in nine of ten, but about one magnetic run in fifty ended in another state."}, "notes": ["A learned potential took the relaxation's first steps, and DFT finished it. No distortion of lower symmetry was looked for, except any that an order of spins or orbitals brings, so the crystal may be unstable against one.", "The hull is built from a list of measured and predicted phases of these elements, in the same method. Most of those were relaxed by a learned potential and then loosely by DFT, which in a few left the potential's cell as it was.", "In our tests the cohesive energies of 22 transition metals missed by 0.4 eV per atom on average, and a compound carries its elements' errors in proportion.", "The states at the Fermi level are averaged over about 0.1 eV.", "The formation energy is relative to hcp Y (ferromagnetic in r²SCAN, unlike the real metal; the moments lower that metal by about 40 meV per Y atom), ferromagnetic fcc Ni and diamond Si."], "structure": {"cell": {"a": 3.965, "c": 9.258}, "sites": [["Y", "2c", "1/3", "2/3", 0.25], ["Ni", "4f", "1/3", "2/3", 0.5526], ["Si", "2a", 0, 0, 0]], "relaxed_in": "r²SCAN", "before_relaxation": {"source": "a calculated one from the Alexandria database", "space_group": "P6_3/mmc", "cell": {"a": 3.991, "c": 9.323}, "sites": [["Y", "2c", "1/3", "2/3", 0.25], ["Ni", "4f", "1/3", "2/3", 0.5541], ["Si", "2a", 0, 0, 0]]}}, "values": {"formation_energy_eV_per_atom": -0.713, "energy_above_hull_meV_per_atom": 0, "cohesive_energy_eV_per_atom": 5.24, "band_gap_eV": 0.0, "states_at_fermi_level_per_eV_per_atom": 0.59, "unenhanced_sommerfeld_coefficient_mJ_per_K2_per_mol_of_atoms": 1.39, "density_g_per_cm3": 6.18, "volume_Å3_per_atom": 15.75, "magnetic_order": "none", "dimensions_of_bonding": 3, "is_polar": false, "nearest_neighbours_Å": {"Ni–Si": 2.34, "Y–Ni": 2.8}, "neighbours": {"Y": "8 Ni (2 at 2.80 and 6 at 2.93 Å) and 6 Si at 3.26 Å", "Ni": "3 Si at 2.34 Å, 3 Ni at 2.49 Å and 4 Y (1 at 2.80 and 3 at 2.93 Å)", "Si": "6 Ni at 2.34 Å and 6 Y at 3.26 Å [distorted icosahedron]"}, "shortest_distances_of_other_pairs_Å": {"Y–Y": 3.96, "Si–Si": 3.96}, "lowest_mixture_of_other_formulas": [{"formula": "YNi4Si", "space_group": "Cmmm", "share_of_atoms": 0.5, "formation_energy_eV_per_atom": -0.588, "structure_is_from": "the Materials Project"}, {"formula": "YNiSi", "space_group": "I4_1md", "share_of_atoms": 0.5, "formation_energy_eV_per_atom": -0.839, "structure_is_by_analogy": true}], "energy_above_that_mixture_meV_per_atom": 0}, "notes_on_the_results": {"notes": ["Another structure of this formula, one built by analogy with a form of YPd₂Si, in space group Pnma, lies 1 meV per atom above the crystal, which counts as a tie, and its volume is about 5% smaller.", "No lower state came from starting with parallel or opposed spins."]}, "run_times": {"relaxation_and_ground_state": ["The learned potential PET-OMat, first guess at the structure, which DFT may not use (8 atoms): 13 s on 4 vCPUs (AMD EPYC).", "r²SCAN single point, 10 runs (8 atoms): from 8 s (400 k-points, light settings) to 17 s (324 k-points, spin-polarised, light settings) on 4 vCPUs (AMD EPYC), summing to 2.1 min.", "r²SCAN single point, 2 runs (16 atoms, 200 k-points, spin-polarised, light settings): 15 to 23 s each on 16 vCPUs (AMD EPYC).", "r²SCAN relaxation (8 atoms, 400 k-points, 6 steps): 13 s on 4 vCPUs (AMD EPYC).", "r²SCAN single point with band energies (8 atoms, 500 k-points, bands at 156 k-points): 21 s on 4 vCPUs (AMD EPYC).", "Together these used 22 vCPU-minutes."]}}